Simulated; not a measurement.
{"formula": "C10H5BrO3", "space_group": "P-1", "property": "electric field gradients and quadrupole couplings", "method": {"name": "r²SCAN+rVV10", "program": "dft", "known_error": "In our tests on 74 crystals, 83 quadrupole couplings of various elements lay typically 10% from the measured ones, and within 25% four times in five, though small ones can be far off."}, "notes": ["The gradients are for atoms at rest. Vzz is the tensor's principal value of largest size. A coupling is the size of eQVzz/h, for the isotope's tabulated quadrupole moment Q (Stone, IAEA, INDC(NDS)-0833, 2021). A site's number counts its element's sites in the structure's order.", "Our tests had no ²H. Where water or a CH₃, NH₃ or NH₄ group turns, a measured coupling is an average, and can be far smaller.", "The remaining notes are on the crystal's structure and ground state.", "In a crystal of molecules, the gap in r²SCAN+rVV10 was typically 35 to 45% narrower than by G₀W₀ in our tests."], "values": {"sites": {"C1": {"Vzz_1e21_V_per_m2": 3.22, "asymmetry": 0.28}, "C2": {"Vzz_1e21_V_per_m2": 5.1, "asymmetry": 0.29}, "C3": {"Vzz_1e21_V_per_m2": 1.32, "asymmetry": 0.09}, "C4": {"Vzz_1e21_V_per_m2": 2.04, "asymmetry": 0.16}, "C5": {"Vzz_1e21_V_per_m2": 4.08, "asymmetry": 0.17}, "C6": {"Vzz_1e21_V_per_m2": -3.78, "asymmetry": 0.57}, "C7": {"Vzz_1e21_V_per_m2": -3.19, "asymmetry": 0.4}, "C8": {"Vzz_1e21_V_per_m2": 2.7, "asymmetry": 0.24}, "C9": {"Vzz_1e21_V_per_m2": 2.9, "asymmetry": 0.3}, "C10": {"Vzz_1e21_V_per_m2": -4.87, "asymmetry": 0.32}, "H1": {"Vzz_1e21_V_per_m2": 2.76, "asymmetry": 0.06, "isotope": "2H", "quadrupole_coupling_size_MHz": 0.191, "highest_NQR_line_MHz": 0.146}, "H2": {"Vzz_1e21_V_per_m2": 2.44, "asymmetry": 0.03, "isotope": "2H", "quadrupole_coupling_size_MHz": 0.169, "highest_NQR_line_MHz": 0.128}, "H3": {"Vzz_1e21_V_per_m2": 2.83, "asymmetry": 0.06, "isotope": "2H", "quadrupole_coupling_size_MHz": 0.195, "highest_NQR_line_MHz": 0.15}, "H4": {"Vzz_1e21_V_per_m2": 2.82, "asymmetry": 0.06, "isotope": "2H", "quadrupole_coupling_size_MHz": 0.195, "highest_NQR_line_MHz": 0.149}, "H5": {"Vzz_1e21_V_per_m2": 2.72, "asymmetry": 0.06, "isotope": "2H", "quadrupole_coupling_size_MHz": 0.188, "highest_NQR_line_MHz": 0.144}, "O1": {"Vzz_1e21_V_per_m2": -18.2, "asymmetry": 0.32, "isotope": "17O", "quadrupole_coupling_size_MHz": 11.3, "highest_NQR_line_MHz": 3.32}, "O2": {"Vzz_1e21_V_per_m2": -16.8, "asymmetry": 0.03, "isotope": "17O", "quadrupole_coupling_size_MHz": 10.4, "highest_NQR_line_MHz": 3.12}, "O3": {"Vzz_1e21_V_per_m2": 14.6, "asymmetry": 0.06, "isotope": "17O", "quadrupole_coupling_size_MHz": 9.03, "highest_NQR_line_MHz": 2.71}, "Br": {"Vzz_1e21_V_per_m2": 76.7, "asymmetry": 0.11, "Vzz_axis": "towards a neighbouring C", "isotope": "79Br", "quadrupole_coupling_size_MHz": 573, "highest_NQR_line_MHz": 287}}}, "structure": {"cell": {"a": 6.511, "b": 6.762, "c": 10.261, "alpha": 71.81, "beta": 85.69, "gamma": 71.64}, "sites": [["C", "2i", 0.0297, 0.1875, 0.3378], ["C", "2i", 0.0412, 0.3054, 0.6866], ["C", "2i", 0.0651, 0.2691, 0.8342], ["C", "2i", 0.0747, 0.7416, 0.9358], ["C", "2i", 0.1234, 0.7118, 0.0796], ["C", "2i", 0.1395, 0.2013, 0.1088], ["C", "2i", 0.1857, 0.7534, 0.7059], ["C", "2i", 0.1936, 0.1625, 0.2448], ["C", "2i", 0.2393, 0.7191, 0.8405], ["C", "2i", 0.266, 0.2203, 0.8885], ["H", "2i", 0.0699, 0.1659, 0.4429], ["H", "2i", 0.1277, 0.6384, 0.3523], ["H", "2i", 0.3613, 0.1163, 0.277], ["H", "2i", 0.4056, 0.6707, 0.8759], ["H", "2i", 0.4107, 0.21, 0.8282], ["O", "2i", 0.1936, 0.2768, 0.6106], ["O", "2i", 0.3079, 0.6766, 0.1212], ["O", "2i", 0.3078, 0.1833, 0.0199], ["Br", "2i", 0.4062, 0.7187, 0.5767]], "relaxed_in": "r²SCAN+rVV10", "starting_structure": "a measured one from the Crystallography Open Database"}, "ground_state": {"method": "r²SCAN+rVV10", "program": "dft", "energy_above_hull_meV_per_atom": 308, "magnetic_order": "none"}, "notes_on_the_results": {"notes": ["By Löwdin's projections, Br's p orbital along the axis of Vzz holds 1.17 electrons, and the two across it 1.93 each on average. These counts move charge from anions to cations, so they compare only between sites with like neighbours, and to about 0.03 electron. In our tests such counts followed large changes of a gradient, but not always those of about 10%."]}, "run_times": {"this_property": ["r²SCAN+rVV10 single point with electric field gradients (38 atoms, 120 k-points): 31 s on 16 vCPUs (Intel Xeon).", "r²SCAN+rVV10 single point (38 atoms, 120 k-points): 29 s on 16 vCPUs (Intel Xeon).", "Together these used 16 vCPU-minutes."]}}